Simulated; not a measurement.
{"formula": "NiAsO4", "space_group": "I4_1md", "property": "electronic permittivity and Born charges", "method": {"name": "HSE06 perturbation theory, with the ions held, on the structure from r²SCAN+U (U = 2.4 eV on Ni), in its magnetic order", "program": "dft", "known_error": "In our tests of HSE06 on 15 magnetic insulators, beside four in which it gave no value or didn't finish, the electronic permittivity was typically 6% from the measured one, and no crystal's mean error was much over 10%, except in two compounds of Eu, whose values were 20 and 51% too high."}, "notes": ["The indices and the reflectance, at normal incidence, hold well below the gap and above the vibrations, and the polarisability is by Clausius and Mossotti's relation. A single permittivity is a mean over directions, and the single index and the reflectance follow from the mean electronic permittivity. The principal indices are listed lowest first, and the birefringence is their spread.", "Tensors have x along a and y in the plane of a and b, and a Born tensor is that of the atom at its site's listed position, with a row for each direction of the field. An element's sites are numbered in the structure's order.", "The structure's stability wasn't tested in HSE06.", "The remaining notes are on the crystal's structure and ground state.", "In our tests on oxides, the gap in r²SCAN with a U missed measured ones by 0.5 eV on average, and was about as often too wide as too narrow.", "r²SCAN+U can choose the wrong magnetic order, or give one to a crystal that really has none."], "caution": "Some of these results are doubtful; see the notes after them.", "values": {"electronic_permittivity": 8.28, "refractive_index": 2.88, "principal_refractive_indices": [2.647, 2.647, 3.288], "birefringence": 0.641, "reflectance_below_the_gap": 0.234, "electronic_polarisability_Å3_per_formula_unit": 9.48, "electronic_permittivity_tensor": [[7.01, 0, 0], [0, 7.01, 0], [0, 0, 10.8]], "born_charges_e": [{"site": "Ni", "mean": 2.07, "tensor": [[2.77, 0, 0], [0, 0.92, 0], [0, 0, 2.52]]}, {"site": "As", "mean": 5.32, "tensor": [[6.32, 0, 0], [0, 2.29, 0], [0, 0, 7.36]]}, {"site": "O1", "mean": -1.34, "tensor": [[-1.28, 0, 0], [0, -1.03, -0.97], [0, 0.7, -1.72]]}, {"site": "O2", "mean": -2.35, "tensor": [[-1.09, 0, 0], [0, -2.74, -0.32], [0, 1.15, -3.22]]}]}, "structure": {"cell": {"a": 6.273, "c": 5.7}, "sites": [["Ni", "4a", 0, 0, 0], ["As", "4a", 0, 0, 0.4881], ["O", "8b", 0, 0.188, 0.254], ["O", "8b", 0, 0.1901, 0.732]], "relaxed_in": "r²SCAN+U (U = 2.4 eV on Ni)", "starting_structure": "a calculated one from the Alexandria database"}, "ground_state": {"method": "r²SCAN+U", "program": "dft", "energy_above_hull_meV_per_atom": 104, "magnetic_order": "ferromagnetic"}, "notes_on_the_results": {"notes": ["Where the gap without exact exchange is narrow or closed, as it is here, HSE06's electronic permittivity can be far off."]}, "run_times": {"this_property": ["HSE06 single point (12 atoms, 4×4×4 k-mesh, spin-polarised): 63 s on 16 vCPUs (Intel Xeon).", "HSE06 DFPT permittivity and Born charges with their ground state (12 atoms, 4×4×4 k-mesh, further k-points of its own for the field's response, spin-polarised): 3.0 min on 16 vCPUs (AMD EPYC).", "Together these used 64 vCPU-minutes."]}}